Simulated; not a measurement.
{"formula": "CaAg2TiF8", "space_group": "P2/m", "property": "phonon spectrum", "method": {"name": "harmonic phonons by finite displacements in r²SCAN", "program": "Our DFT code for the forces and phonopy 4.13 for the interpolation, with our own scripts for the force constants and sums", "known_error": "In our tests of r²SCAN, 11 of 136 crystals with a measured structure had an imaginary mode, and in 7 crystals whose lowest mode was at 20i to 73i cm⁻¹, VASP's lay within 9 cm⁻¹ of it."}, "notes": ["The force constants are from frozen waves at 8 distinct wavevectors, on a superlattice that is at least 9 Å across.", "The LO–TO splitting is from Born charges and ε∞ found by perturbation theory in our DFT code with r²SCAN.", "The optical frequencies at Γ are without the shift of the longitudinal modes.", "The zone's boundary is listed only where a wave doubles the cell.", "The dispersion's lines are in the reciprocal axes of the conventional cell, and run from Γ up to the wave that doubles the primitive cell. A point with * is interpolated, which is least sure for the lowest branches, and can make a real mode imaginary. At ζ = 0 the longitudinal modes have their shift for that direction. On a superlattice under 10 Å across, a low mode with * can be off by half or more, as one was in our test of HfVGe.", "A negative frequency is an imaginary one.", "Wavevectors q are in the reciprocal axes of the conventional cell.", "The remaining notes are on the crystal's structure and ground state.", "r²SCAN puts Cu's and Ag's filled d levels too high, so such a compound's gap is typically 1 to 2 eV too narrow, and can close."], "caution": "Some of these results are doubtful; see the notes after them.", "values": {"has_imaginary_modes": true, "most_imaginary_frequency_cm-1": -78, "most_imaginary_at": "q = (1/2, 1/2, 0)", "highest_frequency_cm-1": 667, "optical_frequencies_at_gamma_cm-1": [-62, 42, 72, 74, 82, 82, 94, 96, 111, 115, 162, 163, 165, 182, 191, 197, 206, 256, 256, 267, 278, 281, 288, 323, 332, 374, 392, 446, 467, 501, 558, 567, 586], "highest_longitudinal_frequency_at_gamma_cm-1": 667, "frequencies_at_zone_boundary_cm-1": {"q = (1/2, 1/2, 0)": [-78, 26, 46, 50, 54, 61, 73, 100, 103, 104, 111, 115, 119, 144, 167, 189, 194, 206, 219, 226, 235, 248, 254, 271, 291, 296, 323, 326, 369, 407, 466, 472, 509, 566, 585, 617], "q = (1/2, 1/2, 1/2)": [-76, 35, 38, 38, 53, 65, 76, 80, 89, 103, 117, 121, 139, 141, 164, 170, 209, 219, 222, 223, 228, 243, 261, 271, 290, 291, 320, 344, 381, 383, 455, 497, 521, 560, 569, 585], "q = (1/2, 0, 0)": [-75, 41, 53, 57, 65, 65, 67, 72, 86, 97, 107, 107, 128, 131, 145, 166, 187, 198, 222, 235, 249, 250, 260, 275, 287, 299, 310, 338, 372, 411, 451, 477, 518, 549, 584, 635], "q = (1/2, 0, 1/2)": [-72, 15, 34, 44, 51, 60, 72, 77, 94, 100, 107, 122, 135, 139, 147, 181, 190, 192, 200, 215, 247, 249, 259, 279, 296, 298, 321, 341, 380, 390, 450, 505, 529, 544, 572, 584], "q = (0, 1/2, 0)": [-60, 35, 43, 45, 50, 53, 67, 82, 89, 97, 105, 111, 135, 158, 168, 182, 189, 209, 213, 214, 240, 250, 276, 276, 284, 294, 332, 375, 376, 393, 449, 466, 497, 555, 587, 632], "q = (0, 0, 1/2)": [-41, 42, 49, 51, 53, 53, 57, 69, 71, 91, 117, 124, 127, 158, 162, 168, 168, 195, 199, 229, 246, 260, 264, 276, 289, 294, 315, 336, 378, 406, 453, 465, 507, 549, 585, 658], "q = (0, 1/2, 1/2)": [15, 17, 50, 53, 57, 69, 72, 74, 75, 100, 123, 138, 138, 148, 165, 179, 194, 202, 211, 227, 240, 248, 255, 274, 286, 295, 320, 332, 378, 404, 461, 474, 499, 575, 585, 624]}, "dispersion_cm-1": {"(ζ, 0, 0)": {"ζ = 0": [-27, 0, 0, 0, 42, 72, 82, 82, 88, 94, 96, 111, 115, 162, 163, 165, 182, 191, 197, 206, 256, 265, 267, 278, 281, 290, 323, 332, 390, 392, 446, 467, 537, 567, 586, 630], "ζ = 1/4*": [-49, 33, 36, 42, 46, 71, 71, 78, 79, 94, 104, 111, 118, 145, 159, 174, 186, 189, 211, 218, 252, 257, 262, 278, 288, 292, 317, 335, 380, 403, 449, 472, 529, 558, 585, 633], "ζ = 1/2": [-75, 41, 53, 57, 65, 65, 67, 72, 86, 97, 107, 107, 128, 131, 145, 166, 187, 198, 222, 235, 249, 250, 260, 275, 287, 299, 310, 338, 372, 411, 451, 477, 518, 549, 584, 635]}, "(0, ζ, 0)": {"ζ = 0": [-62, 0, 0, 0, 42, 72, 74, 82, 82, 94, 96, 111, 115, 162, 163, 165, 182, 191, 206, 220, 256, 258, 278, 281, 288, 323, 331, 367, 374, 392, 446, 467, 501, 558, 586, 629], "ζ = 1/4*": [-61, 20, 25, 42, 45, 62, 75, 84, 93, 97, 102, 112, 115, 149, 166, 177, 185, 200, 210, 220, 252, 254, 277, 279, 286, 306, 334, 372, 375, 393, 448, 467, 499, 556, 586, 630], "ζ = 1/2": [-60, 35, 43, 45, 50, 53, 67, 82, 89, 97, 105, 111, 135, 158, 168, 182, 189, 209, 213, 214, 240, 250, 276, 276, 284, 294, 332, 375, 376, 393, 449, 466, 497, 555, 587, 632]}, "(0, 0, ζ)": {"ζ = 0": [-56, 0, 0, 0, 42, 72, 75, 82, 82, 94, 96, 115, 126, 163, 165, 166, 191, 195, 197, 206, 256, 259, 267, 278, 281, 291, 323, 332, 387, 392, 446, 467, 505, 567, 586, 654], "ζ = 1/4*": [-46, 24, 28, 46, 46, 68, 69, 72, 73, 91, 100, 120, 132, 159, 163, 173, 177, 193, 196, 219, 252, 259, 265, 277, 286, 293, 319, 334, 381, 401, 450, 466, 506, 559, 586, 656], "ζ = 1/2": [-41, 42, 49, 51, 53, 53, 57, 69, 71, 91, 117, 124, 127, 158, 162, 168, 168, 195, 199, 229, 246, 260, 264, 276, 289, 294, 315, 336, 378, 406, 453, 465, 507, 549, 585, 658]}}, "density_of_states": {"bin_width_cm-1": 40, "percent_of_modes": [4, 14, 11, 7, 8, 8, 10, 7, 4, 4, 2, 5, 2, 3, 5, 2, 0], "percent_imaginary": 2.8}, "mean_frequency_cm-1": null, "zero_point_energy_meV_per_atom": null, "vibrational_entropy_J_per_K_mol_atoms": null, "isochoric_heat_capacity_J_per_K_mol_atoms": null}, "structure": {"cell": {"a": 4.711, "b": 6.807, "c": 5.661, "beta": 92.89}, "sites": [["Ag", "2i", 0, 0.259, 0], ["Ca", "1g", 0.5, 0, 0.5], ["Ti", "1h", 0.5, 0.5, 0.5], ["F", "2m", 0.1314, 0, 0.2539], ["F", "2n", 0.1768, 0.5, 0.2986], ["F", "4o", 0.3574, 0.2944, 0.6848]], "relaxed_in": "r²SCAN", "starting_structure": "a calculated one from the Alexandria database"}, "ground_state": {"method": "r²SCAN", "program": "our DFT code", "energy_above_hull_meV_per_atom": 81, "magnetic_order": "none"}, "notes_on_the_results": {"notes": ["There are imaginary modes at 7 of the 8 wavevectors that were calculated. The lowest calculated mode is 78i cm⁻¹ at q = (1/2, 1/2, 0). It has 54% of its kinetic energy on F and 45% on Ca. So the crystal would distort at 0 K, unless zero-point motion prevents it. Heat can make such a structure stable, which harmonic phonons can't show.", "The sums over the modes don't count as values, since they need every mode to be real. With every imaginary mode, which is 2.8% of all, taken as a real one of the same size, the sums over the zone give a mean frequency of 237 cm⁻¹, a zero-point energy of 44.1 meV per atom, and at 298 K an entropy of 30.9 and a heat capacity of 21.7 J/(K·mol of atoms). The lowest gap in the spectrum runs from 414 to 446 cm⁻¹."]}, "run_times": {"this_property": ["Our DFT code, r²SCAN single point (12 atoms, 160 k-points): 32 s on 4 vCPUs (AMD EPYC).", "Our DFT code, r²SCAN single point, 103 runs: from 7 s (12 atoms, 160 k-points) to 36 s (24 atoms, 80 k-points) on 16 vCPUs, summing to 30 min.", "Our DFT code, r²SCAN DFPT permittivity and Born charges with their ground state (12 atoms, 80 k-points, further k-points of its own for the field's response): 14 s on 16 vCPUs (AMD EPYC).", "phonopy, phonon spectrum and thermal properties from given force constants (12 atoms): 4 s on 4 vCPUs (AMD EPYC).", "phonopy, phonon density of states from given force constants (12 atoms): 2 s on 4 vCPUs (AMD EPYC).", "phonopy, phonon dispersion from given force constants (12 atoms): 2 s on 4 vCPUs (AMD EPYC).", "Together these used 8.2 vCPU-hours."]}}